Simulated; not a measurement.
{"formula": "KNaPb2Br6", "space_group": "R3", "property": "band gap", "method": {"name": "HSE06, without phonons or spin–orbit coupling, but for the values that name the coupling", "program": "dft", "known_error": "In our tests on 56 compounds of Tl, Pb or Bi, HSE06 without spin–orbit coupling missed the measured gap by 0.5 eV on average, and was usually too wide."}, "notes": ["HSE06's band edges were sought on its k-mesh, at points where the ground state's bands lie at or near their edges, and where its own levels pointed to a narrower gap. So a place that symmetry doesn't fix is usually taken from those bands, and is only rough.", "The change that spin–orbit coupling makes to the gap is from HSE06 made self-consistent with it.", "If this is a halide perovskite, its gap with the coupling is far too narrow: in our tests by 0.5 eV with germanium, and in static cubic cells by 1.1 to 2.1 with tin and 1.5 with lead.", "Coordinates of k are in the reciprocal axes of the conventional cell."], "values": {"band_gap_eV": 3.5, "gap_type": "indirect", "valence_top_at": "Γ", "conduction_bottom_at": "near k = (0.19, −0.15, 0.33)", "least_direct_gap_eV": 3.54, "least_direct_gap_at": "near k = (0, 0, 0.13)", "band_gap_with_spin_orbit_eV": 2.43, "gap_type_with_spin_orbit": "indirect, but nearly direct", "least_direct_gap_with_spin_orbit_eV": 2.45}, "structure": {"cell": {"a": 7.727, "c": 20.344}, "sites": [["K", "3a", 0, 0, 0], ["Na", "3a", 0, 0, 0.4893], ["Pb", "3a", 0, 0, 0.2902], ["Pb", "3a", 0, 0, 0.7974], ["Br", "9b", -0.0048, 0.3108, 0.8886], ["Br", "9b", 0.0274, 0.6336, 0.057]], "relaxed_in": "r²SCAN+rVV10", "starting_structure": "a calculated one from the Alexandria database"}, "ground_state": {"method": "r²SCAN+rVV10", "program": "dft", "energy_above_hull_meV_per_atom": 51, "band_gap_eV": 3.14, "band_gap_with_spin_orbit_eV": 2.09, "magnetic_order": "none"}, "notes_on_the_results": {"notes": ["At their nearest, the two edges' k-points lie 0.19 Å⁻¹ apart."]}, "run_times": {"this_property": ["HSE06 single point with band energies, 2 runs (10 atoms, 16 k-points): 22 s (bands at 4 k-points) and 39 s (bands at 2 k-points) on 16 vCPUs (Intel Xeon).", "HSE06+SOC single point with band energies (10 atoms, 16 k-points, bands at 4 k-points): 3.8 min on 16 vCPUs (Intel Xeon).", "Together these used 77 vCPU-minutes."]}}